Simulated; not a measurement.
{"step": "SiHCl3* → SiCl3* + H*", "face": "CoSi(100)", "about": "Part of a network of reactions for the thermal atomic layer deposition of CoSi on itself. The slab was cut from the crystal at rev-vdW-DF2's lattice (a = 4.419 Å), and is 7.5 Å thick, with its lowest 50% of atoms held and Co and Si outermost. In rev-vdW-DF2 it had the lowest surface energy, by only 1 to 3%, of 29 endings of 6 low-index faces that aren't polar, each in its smallest cell, at chemical potentials midway between those of the film's equilibria with its two neighbouring solids. In rev-vdW-DF2's tests of this slab with Cl, CO and an adatom, a finer k-mesh than the energies' moved an energy of adsorption by up to 0.008 eV (0.5%), a wider cell (where the site was the same) by 0.005 eV (0.3%), and more held layers by 0.01 eV (0.7%), where the percentages are of those energies' mean size. The clean slab has no moment in rev-vdW-DF2, but r²SCAN+rVV10 has a magnetic state that is 20 meV an atom lower, which isn't used.", "method": "Plane-wave PAW DFT in our DFT code. rev-vdW-DF2 made the structures and vibrations, from starts that learned potentials proposed, and r²SCAN+rVV10, optB88-vdW and RPBE are single points on those structures. optB88-vdW is close kin to rev-vdW-DF2, so their agreement shows little, and RPBE has no dispersion, so it binds large fragments too weakly. A star marks what is adsorbed. Each fragment is alone in its cell on a clean face, where a film that grows is crowded and rough. Energies are electronic, with no zero-point energy unless they say so. The slab is Co48Si48, with its lowest 48 atoms held, in a cell of 1.17 nm² by 25 Å, with a dipole correction. Its k-mesh is 2×2 shifted for structures and 3×3 for energies, which are extrapolated from a Gaussian smearing of 0.2 eV. Each energy had a search for lower electronic states. rev-vdW-DF2's also tested for a magnet, and the other methods have spin only where it found one. Wavenumbers are with the slab held still, so by the reduced mass the stretch of a bond to one of its atoms is too low, by up to about half where that atom is much the lighter. Reactants and products are each at their lowest found, and apart, from runs that aren't among those timed here. For a metal complex that any cycle doses, a whole silane, H2, O2, O3 and N2O, that is only among the forms in which it lands from the gas. Free molecules and solids were relaxed in rev-vdW-DF2 too, in cells and meshes of their own, and each method has one cutoff for them and the slab. Atoms count as bonded within 1.22 times the sum of their covalent radii plus 0.1 Å, and hollows of different stacking aren't told apart.", "search": "The learned potential PET-MAD began 18 scans and 40 guesses with the bonds half made, and refined the lowest, which it also tried at 24 other places. Another learned potential climbed from 32 copies of the lowest tops. DFT tried 4 of the lowest paths, and a lower one may exist. Moves between sites and conformers are taken to be faster than the step. One calculator jumped between all these structures, which is the likely cause of any warning on its trajectory's energy.", "known_errors": ["Against 15 barriers of small molecules on Ru, Rh, Ir and NiAl, derived from measurements (three are those of functionals that match molecular beams, one of them RPBE), the mean absolute error was 0.41 eV (46% of the mean size) in rev-vdW-DF2, 0.50 (55%) in r²SCAN+rVV10, 0.35 (39%) in optB88-vdW and 0.16 (18%) in RPBE. On average rev-vdW-DF2 put the 7 from the gas 0.56 eV (77%) too low, the 5 splittings on the surface 0.29 eV (31%) too low and the 3 recombinations 0.28 eV (22%) too high. In rev-vdW-DF2, 29 differences between them of over 0.2 eV (0.87 on average) were 58% off, and 86% had the right sign. So rev-vdW-DF2 missed our pass mark (0.2 eV and 25%, with differences under 50% off and 85% right in sign). RPBE met it. Trends between faces are barely tested. No measured case had a halogen, a precursor or a large ligand, or was on Mo or a silicide.", "A random 162 steps were searched again on PET-MAD alone, about three times as hard and from another seed. In rev-vdW-DF2 its top was over 0.1 eV lower (about 14% of a typical barrier) in 24, and that much higher in 11. Only 10 of the lower ones were converged saddles that lead to the products, and those were at most 0.5 eV lower.", "As a test of the program alone, VASP made r²SCAN+rVV10 single points on the same structures for 1099 steps of smaller fragments without spin. Its barriers differed from our DFT code's by a mean 0.004 eV (0.6% of their mean size), and by at most 0.03."], "outcome": "The top is a saddle that was converged on DFT's forces, with a negative curvature along its mode. DFT relaxations from its two sides gave the structures before and after it. Those could stop at 0.05 eV/Å, so either may be a shelf and no true minimum. The Si–H distance is already 1.96 Å in the minimum before this saddle, which is past what counts as a bond. ", "top_above_the_reactants_eV": {"r²SCAN+rVV10": -0.05, "optB88-vdW": 0.15, "RPBE": 0.04}, "top_above_the_free_molecule_eV": {"r²SCAN+rVV10": -1.32, "optB88-vdW": -1.04, "RPBE": 0.04, "signs": "differ, but only by RPBE's"}, "reaction_energy_eV": {"r²SCAN+rVV10": -0.49, "optB88-vdW": -0.45, "RPBE": -0.65, "signs": "agree"}, "rates": {"about": "By transition-state theory, at kT/h over the highest in free energy of the top and the two sides, with no tunnelling, diffusion or count of equivalent paths. Where two fragments meet, a constant is per site, and is to be multiplied by both coverages. The adsorbate's atoms vibrate harmonically on a rigid slab, with imaginary modes and those under 50 cm⁻¹ raised to that, which understates the entropy of what is loosely bound.", "°C": [200, 300, 400], "forward": {"rev-vdW-DF2_zero_point_change_to_the_top_eV": -0.07, "rev-vdW-DF2_prefactor_over_the_top_at_300_°C_per_s": "3.8e+12", "log10_rate_constant_per_s": {"rev-vdW-DF2": [13.0, 13.1, 13.0], "r²SCAN+rVV10": [13.0, 13.1, 13.1], "optB88-vdW": [11.7, 11.9, 12.0], "RPBE": [12.9, 12.9, 12.9], "range": [1.3, 1.2, 1.1], "range_without_RPBE": [1.3, 1.2, 1.1]}}, "backward": {"rev-vdW-DF2_zero_point_change_to_the_top_eV": -0.03, "rev-vdW-DF2_prefactor_over_the_top_at_300_°C_per_s": "4.0e+12", "log10_rate_constant_per_s": {"rev-vdW-DF2": [7.7, 8.7, 9.3], "r²SCAN+rVV10": [7.4, 8.5, 9.2], "optB88-vdW": [6.5, 7.6, 8.4], "RPBE": [5.5, 6.8, 7.7], "range": [2.2, 1.9, 1.6], "range_without_RPBE": [1.2, 1.1, 0.9]}}, "from_the_gas": {"about": "Of an ideal gas that is trapped at every collision, and then either leaves or takes this step, on 15 sites a nm².", "collisions_per_site_and_s_at_10_Pa": [6900.0, 6300.0, 5800.0], "log10_chance_per_collision": {"rev-vdW-DF2": [0.0, 0.0, 0.0], "r²SCAN+rVV10": [0.0, 0.0, 0.0], "optB88-vdW": [0.0, 0.0, 0.0], "RPBE": [-4.5, -4.3, -4.2], "range": [4.5, 4.3, 4.2], "range_without_RPBE": [0.0, 0.0, 0.0]}}}, "in_rev-vdW-DF2": {"apart": {"SiHCl3*": "Si to 1 Co; Cl to 1 Co (×2)", "SiCl3*": "Cl to 1 Co; Si to 1 Co", "H*": "H to 1 Co and 1 Si"}, "along_the_path": {"before": {"eV_against_the_top_on_the_structures_mesh": -0.29, "parting_Si2–H3_Å": 1.96, "bonded": "Si to 1 Co and 1 Si; H to 1 Co; Cl to 1 Co"}, "top": {"eV_against_the_top_on_the_structures_mesh": 0.0, "parting_Si2–H3_Å": 2.49, "bonded": "Cl to 1 Co and 1 Si; Si to 2 Co and 1 Si; H to 1 Co; Cl to 1 Co"}, "after": {"eV_against_the_top_on_the_structures_mesh": -0.15, "parting_Si2–H3_Å": 2.62, "bonded": "Cl to 1 Co and 1 Si; Si to 2 Co and 1 Si; H to 1 Co; Cl to 1 Co"}}, "at_the_top": {"bonds_to_the_slab_Å": {"Cl1–Co(s)": [2.4], "Cl1–Si(s)": [2.41], "Si2–Co(s)": [2.2, 2.71], "Si2–Si(s)": [2.71], "H3–Co(s)": [1.52], "Cl4–Co(s)": [2.39]}, "own_bonds_Å": {"Cl1–Si2": 2.7, "Si2–Cl4": 2.27, "Si2–Cl5": 2.09}, "bader_charge_e": -0.68, "bader_charges_e": {"Cl1": -0.58, "Si2": 1.46, "H3": -0.22, "Cl4": -0.62, "Cl5": -0.71}, "work_function_eV": {"clean": 4.79, "with_it": 5.12}, "d_band_centre_of_the_bonded_atoms_when_clean_eV": -1.12, "largest_move_of_a_slab_atom_Å": 0.21, "wavenumbers_cm-1": "29i 64 77 88 104 116 158 191 206 239 339 432 463 496 1794", "structure_Å": "Cl1 0.00 0.00 2.02; Si2 -1.64 -2.13 1.69; H3 -4.02 -1.56 1.28; Cl4 -0.26 -3.85 2.21; Cl5 -2.23 -1.82 3.67; Si(s) 0.93 -0.87 -0.02; Co(s) -0.17 1.27 -0.01; Co(s) -0.74 -2.37 -0.85; Si(s) -2.32 -4.05 -0.10; Co(s) -3.13 -1.88 0.10; Co(s) -0.16 -4.88 0.05"}}, "notes": ["Past the top further bonds part, to give SiCl2* + Cl* + H*, so the path doesn't end at the equation's products, and any backward rate follows only from detailed balance.", "In r²SCAN+rVV10 the top lies below the reactants or the products, so the barrier is only the rise to the higher of those."], "doubts": ["Some of these results are doubtful; see the notes after them."], "notes_on_the_results": {"doubts": ["SiHCl3* has a pose 0.54 eV lower in rev-vdW-DF2 that counts as broken, though its Si–H distance is only 1.91 Å, so its energy depends on where a bond is taken to end.", "On PET-MAD the molecule broke as it landed in 16 of 112 tries, so it probably also has a faster way to split than this one."]}, "run_times": ["a search for a fragment's poses with the learned potential PET-MAD (101 atoms): 1,091 s on 16 vCPUs (AMD EPYC).", "a search for a step's saddles with the learned potential PET-MAD (101 atoms): 974 s on 16 vCPUs (AMD EPYC).", "rev-vdW-DF2 search for a saddle and its ends in our DFT code, with the learned potential PET-MAD choosing the steps, 5 runs (101 atoms): 142 to 1,235 s each on 16 vCPUs (AMD EPYC).", "rev-vdW-DF2 relaxation of a slab in our DFT code (96 atoms): 26 s on 16 vCPUs (AMD EPYC).", "rev-vdW-DF2 single point on a slab in our DFT code, with a search for lower electronic states, 3 runs (96 to 101 atoms): 18 to 692 s each on 16 vCPUs (AMD EPYC).", "r²SCAN+rVV10 single point on a slab in our DFT code, with a search for lower electronic states, 2 runs (96 to 101 atoms): 173 to 241 s each on 16 vCPUs (AMD EPYC).", "optB88-vdW single point on a slab in our DFT code, with a search for lower electronic states, 2 runs (96 to 101 atoms): 42 to 62 s each on 16 vCPUs (AMD EPYC).", "RPBE single point on a slab in our DFT code, with a search for lower electronic states, 2 runs (96 to 101 atoms): 36 to 52 s each on 16 vCPUs (AMD EPYC).", "searches for saddles and their ends with a learned potential, and not DFT (101 atoms): 21 s on one shared H100.", "rev-vdW-DF2 force constants of an adsorbate by finite differences in our DFT code (101 atoms): 554 s on 16 vCPUs (AMD EPYC)."]}